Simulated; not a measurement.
{"formula": "YOs4P12", "space_group": "Im-3", "property": "Mössbauer parameters", "of": {"nucleus": "189Os"}, "method": {"name": "r²SCAN", "program": "dft", "known_error": "These runs use's own PAW data, which differ from the ground state's."}, "notes": ["The parameters are for atoms at rest. Velocities are for the γ ray of 36.2 keV. The coupling is eQVzz, for the ground level's tabulated quadrupole moment Q of +860 mb (Stone, IAEA, INDC(NDS)-0833, 2021).", "The isomer shift is against a source of ¹⁸⁹Ir, from the density at the nucleus by a straight line that is fitted to the measured shifts of 5 sites. So few sites, none of them in an alloy, make the known error itself unsure, and three of them are complex ions, which we calculated in salts of our own choice. We haven't compared this nucleus's calculated couplings with measured ones.", "Spin–orbit coupling is left out, which can move the gradients at and beside Os. In our tests it moved some heavy elements' by next to nothing, and Bi's in Bi₂Se₃ by over half."], "values": {"sites": {"Os": {"isomer_shift_mm_per_s": -0.05, "quadrupole_coupling_mm_per_s": 15.72, "Vzz_1e21_V_per_m2": 22.1, "asymmetry": 0, "Vzz_axis": "along ⟨111⟩"}}}, "structure": {"cell": {"a": 8.08}, "sites": [["Y", "2a", 0, 0, 0], ["Os", "8c", 0.25, 0.25, 0.25], ["P", "24g", 0, 0.1423, 0.3564]], "relaxed_in": "r²SCAN", "starting_structure": "a calculated one from the Materials Cloud three-dimensional crystals database, as copied in the data set Massive Atomic Diversity"}, "ground_state": {"method": "r²SCAN", "program": "dft", "energy_above_hull_meV_per_atom": 48, "magnetic_order": "none"}, "notes_on_the_results": {"notes": ["By Löwdin's projections in the DFT code, Os's d orbitals hold 7.21 electrons, and dxy + dx²−y² − (dxz + dyz)/2 − dz² is 0.00, with z along the axis of Vzz. These counts move charge from anions to cations, so they compare only between sites with like neighbours, and to about 0.03 electron. A positive imbalance makes Vzz more positive, but uneven p orbitals, which aren't counted, often outweigh it."]}, "run_times": {"this_property": ["r²SCAN single point with electric field gradients (17 atoms, 9×9×9 k-mesh): 46 s on 4 vCPUs (Intel Xeon).", "r²SCAN single point with electric field gradients on a coarser k-mesh as a check (17 atoms, 7×7×7 k-mesh): 16 s on 4 vCPUs (Intel Xeon).", "r²SCAN single point (17 atoms, 7×7×7 k-mesh): 11 s on 4 vCPUs (AMD EPYC).", "Together these used 4.9 vCPU-minutes."]}}